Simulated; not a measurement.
{"material": "amorphous SiO₂/largely crystalline HfO₂ with an oxide layer of 75% Sr and 25% Ba", "family": "dipole layers between amorphous silica and largely crystalline hafnia", "design": {"dopant": "Ba", "codopant": "Sr", "share": 75}, "added_cations_1e14_per_cm2": {"Ba": 1.81, "Sr": 5.44}, "method": "Learned potentials made this structure. NEP89 quenched the two films, and PET-MAD relaxed them, and then, with every mass set to 25 u, melted the middle of the stack at 5000 K, held it at 3200 K for 4.5 ps, cooled it to 1400 K in 9 ps and then to 100 K, and relaxed it. r²SCAN at 500 eV (PAW, Γ point, dipole correction) then relaxed it for up to 12 steps, towards 0.12 eV/Å. Atoms tagged 0 stayed where the potentials put them, and those tagged 2 moved as one body. The undoped stacks' and crystalline oxides' values were calculated beforehand in the DFT code, with the same PAW files. A threshold shift is the vacuum step of a blank, which is the same stack with a layer of HfO₂, less this stack's.", "check_against_measurements": "This method missed its check: for six elements, differences between mean shifts were 0.32 V off, where 0.25 was allowed and predicting no change gives 0.44. That supports a large change's direction, and not its size. The other quantities are unchecked. No measured shift was compared for Ba. Measured with Sr alone, in other stacks: the most negative of five caps of unknown dose (Kirsch et al., Applied Physics Letters, 2008), whose shifts were 0.25 to 0.6 V in size (Sivasubramani et al., VLSI Symposium 2007).", "limits": "There is no silicon channel, gate metal or fixed charge, and the layer was put at the interface by hand. The potentials have no explicit long-range electrostatics. PET-MAD's energies favour large dipoles more than r²SCAN's do, so it probably exaggerates differences between layers. The slab's free faces can set its gap. The melt's height is fixed by an assumed volume for each oxide, which the added thickness mostly repeats.", "note": "This is one small glass. Its step scatters from glass to glass by 0.6 to 1.2 V, depending on the layer, so only the mean of many is a prediction. A state's shares are as the DFT code divides it among the atoms, and another division would give other shares.", "zero_of_the_shifts": "The blank only adds HfO₂ to HfO₂, which should shift nothing, yet its vacuum step lies 0.26 ± 0.05 V from that of the stack with no layer, for an unknown cause. So the zero of these shifts is unsure by about that much, and those from the blank were mostly more negative than the measured ones.", "threshold_shift_of_all_cells_V": {"mean": -1.08, "standard_error": 0.088, "cells": 127, "mean_from_the_stack_with_no_layer": -0.823}, "r2SCAN": {"vacuum_step_hafnia_less_silica_eV": -0.787, "slab_gap_eV": 4.093, "highest_filled_state_shares": {"O": 0.94, "Si": 0.0, "Hf": 0.03, "Sr": 0.01, "Ba": 0.0}, "lowest_empty_state_shares": {"O": 0.5, "Si": 0.01, "Hf": 0.45, "Sr": 0.04, "Ba": 0.01}, "threshold_shift_V": 0.013, "largest_force_left_eV_per_angstrom": 0.062, "dopants": {"Ba": {"effective_coordination_number": 5.54, "oxygen_bond_angstrom": 2.759, "share_of_its_oxygens_on_Si": 0.45, "share_of_its_oxygens_on_Hf": 0.55}, "Sr": {"effective_coordination_number": 4.62, "oxygen_bond_angstrom": 2.488, "share_of_its_oxygens_on_Si": 0.54, "share_of_its_oxygens_on_Hf": 0.5}}, "Si_O_Si_bridges": 44, "oxygens_on_one_Si": 9, "O_O_bonds": 0}, "structure_from_the_learned_potentials": {"cell_angstrom": [10.5, 10.5, 29.0], "elements": "O O O O O O Si O O O O Si O Si O O O O O O Si Si O O O Si O O Si Si O O Si O O O Si Si O O O Si O Si O Si O O O O O Si Si Si O O Si Si O Si O Si O Si O O O Si O O O Si O O O Hf O O O Hf Hf Hf O O O Hf Hf O O O O O O O O O O O Hf O O Hf O Hf O Hf O O Hf Hf O O Hf O O Hf Hf Hf O O O O O Hf Hf Hf O O O O O O Hf O O O Hf Hf O O Hf Hf O O Sr O O Sr O Ba O O O O Sr Sr Sr Ba Sr O", "tags": "1000110101101101010001000110101111010011010010111001100011011011001000101211222212112122121222211111122121122121211221122221211112122112111222121111111111111111", "positions_angstrom": [[0.342, 4.656, 13.163], [0.661, 9.747, 8.024], [6.392, 0.08, 5.759], [7.056, 6.276, 7.649], [7.372, 0.154, 13.11], [6.776, 4.117, 9.474], [3.548, 4.322, 8.27], [0.642, 8.436, 12.756], [1.014, 5.761, 5.401], [1.678, 9.611, 10.631], [4.65, 0.207, 13.504], [2.032, 4.522, 5.7], [4.862, 9.213, 10.21], [7.712, 0.676, 11.608], [0.21, 8.219, 5.906], [8.811, 1.955, 9.262], [8.786, 9.761, 6.748], [3.57, 5.416, 9.459], [6.623, 9.384, 8.173], [3.448, 2.837, 8.918], [7.683, 5.137, 8.579], [6.346, 8.943, 9.776], [4.848, 4.446, 7.301], [6.923, 8.059, 5.823], [3.56, 4.6, 5.048], [10.282, 6.252, 9.425], [6.824, 2.104, 11.36], [0.083, 6.417, 7.812], [1.44, 10.441, 9.243], [8.781, 2.547, 7.773], [6.256, 1.767, 14.907], [0.058, 7.661, 10.172], [1.139, 8.187, 11.263], [2.432, 7.181, 11.27], [0.452, 0.403, 5.645], [9.1, 2.775, 14.253], [10.4, 6.648, 6.202], [6.131, 1.59, 6.326], [0.614, 5.161, 10.324], [6.506, 9.596, 15.259], [1.228, 3.154, 5.251], [0.996, 4.308, 11.698], [7.602, 1.926, 6.885], [0.953, 1.858, 6.212], [6.705, 7.387, 10.339], [5.069, 4.354, 5.694], [8.732, 5.865, 9.572], [7.318, 10.039, 10.559], [9.018, 3.474, 11.061], [2.431, 1.623, 6.821], [10.278, 2.245, 7.266], [9.97, 2.095, 10.532], [0.043, 3.51, 14.391], [3.51, 1.493, 8.013], [5.62, 2.829, 5.374], [5.017, 1.381, 7.48], [6.09, 0.324, 14.189], [7.424, 3.605, 10.902], [8.871, 6.285, 5.716], [3.347, 5.86, 11.006], [0.656, 1.254, 9.635], [7.275, 6.494, 6.057], [4.738, 6.201, 11.732], [6.366, 6.491, 11.693], [2.263, 4.556, 7.312], [8.531, 4.134, 7.641], [9.326, 0.934, 11.572], [10.399, 9.663, 6.578], [6.222, 5.468, 5.302], [3.064, 0.186, 8.823], [6.888, 7.102, 13.039], [7.186, 9.444, 6.638], [3.562, 3.886, 18.83], [4.071, 10.288, 23.94], [4.398, 7.269, 16.404], [9.241, 7.428, 19.631], [9.308, 2.641, 21.938], [7.567, 7.848, 23.894], [7.573, 10.291, 23.942], [5.818, 3.889, 23.522], [2.186, 2.694, 19.581], [7.57, 1.23, 22.417], [1.222, 2.404, 14.382], [7.801, 1.466, 20.33], [4.069, 2.595, 23.889], [0.694, 9.16, 16.785], [4.074, 6.475, 22.416], [9.32, 0.111, 22.128], [4.099, 6.852, 20.387], [4.068, 5.038, 23.948], [0.552, 6.815, 20.327], [2.314, 2.635, 21.937], [0.574, 5.035, 23.952], [9.315, 7.889, 21.937], [5.822, 0.112, 22.125], [9.713, 9.872, 15.685], [5.698, 4.468, 16.59], [2.288, 1.476, 18.038], [3.598, 0.082, 18.663], [7.64, 6.392, 20.329], [2.159, 9.177, 18.62], [5.823, 9.14, 23.515], [5.816, 2.638, 21.934], [4.07, 5.373, 17.381], [7.568, 5.04, 23.952], [9.145, 10.495, 19.802], [9.286, 1.337, 18.296], [0.564, 2.593, 23.893], [9.317, 3.89, 23.527], [6.012, 7.57, 19.798], [5.822, 5.359, 22.132], [3.897, 1.362, 20.194], [7.57, 6.478, 22.422], [10.069, 9.049, 18.693], [0.555, 3.823, 18.954], [2.324, 9.137, 23.515], [0.574, 6.472, 22.42], [9.321, 2.889, 19.563], [0.668, 7.259, 16.228], [2.33, 7.884, 21.93], [7.563, 2.597, 23.895], [4.077, 7.846, 23.888], [9.322, 5.363, 22.14], [2.344, 7.557, 19.772], [4.07, 1.226, 22.415], [0.75, 5.439, 17.189], [7.883, 5.9, 15.67], [9.417, 6.141, 18.109], [4.887, 8.956, 18.895], [0.579, 7.843, 23.887], [5.667, 5.844, 18.737], [2.322, 5.357, 22.13], [9.321, 9.142, 23.52], [4.7, 0.177, 17.051], [10.443, 4.309, 15.813], [0.572, 10.284, 23.946], [7.383, 5.609, 17.49], [5.538, 8.778, 16.861], [7.022, 7.739, 17.765], [2.318, 0.109, 22.126], [0.569, 1.225, 22.419], [2.32, 3.889, 23.522], [2.555, 4.909, 16.167], [5.823, 7.888, 21.93], [0.347, 0.281, 13.664], [7.933, 3.876, 18.581], [2.317, 6.277, 18.321], [8.468, 7.91, 14.544], [6.904, 4.848, 11.84], [2.611, 7.292, 14.38], [2.614, 4.649, 11.832], [7.796, 9.007, 19.985], [0.371, 1.328, 20.327], [0.786, 2.74, 11.408], [5.777, 3.429, 19.708], [4.167, 0.564, 11.206], [6.993, 4.191, 14.323], [3.417, 1.984, 15.565], [8.366, 1.369, 16.1], [2.01, 9.758, 15.52]]}, "structure_after_r2SCAN": {"cell_angstrom": [10.5, 10.5, 29.0], "elements": "O O O O O O Si O O O O Si O Si O O O O O O Si Si O O O Si O O Si Si O O Si O O O Si Si O O O Si O Si O Si O O O O O Si Si Si O O Si Si O Si O Si O Si O O O Si O O O Si O O O Hf O O O Hf Hf Hf O O O Hf Hf O O O O O O O O O O O Hf O O Hf O Hf O Hf O O Hf Hf O O Hf O O Hf Hf Hf O O O O O Hf Hf Hf O O O O O O Hf O O O Hf Hf O O Hf Hf O O Sr O O Sr O Ba O O O O Sr Sr Sr Ba Sr O", "tags": "1000110101101101010001000110101111010011010010111001100011011011001000101211222212112122121222211111122121122121211221122221211112122112111222121111111111111111", "positions_angstrom": [[0.313, 4.953, 12.989], [0.661, 9.747, 8.024], [6.392, 0.08, 5.759], [7.056, 6.276, 7.649], [7.282, 0.281, 12.942], [6.745, 4.135, 9.44], [3.548, 4.322, 8.27], [0.609, 8.594, 12.746], [1.014, 5.761, 5.401], [1.65, 9.622, 10.599], [4.621, 0.584, 13.457], [2.032, 4.522, 5.7], [5.042, 9.577, 10.361], [7.749, 0.738, 11.472], [0.21, 8.219, 5.906], [8.836, 1.95, 9.255], [8.786, 9.761, 6.748], [3.587, 5.45, 9.434], [6.623, 9.384, 8.173], [3.448, 2.837, 8.918], [7.683, 5.137, 8.579], [6.417, 9.066, 9.796], [4.848, 4.446, 7.301], [6.923, 8.059, 5.823], [3.56, 4.6, 5.048], [10.265, 6.268, 9.411], [6.817, 2.128, 11.195], [0.083, 6.417, 7.812], [1.438, 10.468, 9.234], [8.781, 2.547, 7.773], [6.337, 2.263, 14.577], [0.005, 7.655, 10.21], [1.091, 8.234, 11.269], [2.381, 7.205, 11.268], [0.452, 0.403, 5.645], [9.135, 3.305, 14.354], [10.4, 6.648, 6.202], [6.131, 1.59, 6.326], [0.648, 5.147, 10.201], [6.632, 10.171, 15.186], [1.228, 3.154, 5.251], [1.003, 4.397, 11.632], [7.602, 1.926, 6.885], [0.953, 1.858, 6.212], [6.632, 7.473, 10.292], [5.069, 4.354, 5.694], [8.71, 5.889, 9.574], [7.61, 10.007, 10.457], [9.007, 3.541, 10.998], [2.431, 1.623, 6.821], [10.278, 2.245, 7.266], [9.986, 2.161, 10.516], [0.098, 3.984, 14.368], [3.51, 1.493, 8.013], [5.62, 2.829, 5.374], [5.017, 1.381, 7.48], [6.105, 0.764, 14.036], [7.409, 3.662, 10.872], [8.871, 6.285, 5.716], [3.332, 5.911, 10.98], [0.705, 1.317, 9.642], [7.275, 6.494, 6.057], [4.714, 6.283, 11.708], [6.339, 6.57, 11.642], [2.263, 4.556, 7.312], [8.531, 4.134, 7.641], [9.351, 1.045, 11.589], [10.399, 9.663, 6.578], [6.222, 5.468, 5.302], [3.064, 0.186, 8.823], [6.891, 7.168, 12.988], [7.186, 9.444, 6.638], [3.777, 4.598, 18.71], [4.299, 11.106, 23.781], [4.574, 7.932, 16.308], [9.467, 8.191, 19.464], [9.536, 3.459, 21.78], [7.796, 8.666, 23.736], [7.802, 11.108, 23.784], [6.047, 4.707, 23.364], [2.398, 3.422, 19.446], [7.798, 2.048, 22.259], [1.262, 2.865, 14.34], [8.026, 2.249, 20.169], [4.297, 3.413, 23.731], [0.841, 9.765, 16.608], [4.302, 7.293, 22.258], [9.549, 0.929, 21.97], [4.319, 7.6, 20.233], [4.296, 5.856, 23.789], [0.77, 7.598, 20.172], [2.542, 3.453, 21.779], [0.802, 5.852, 23.794], [9.544, 8.707, 21.778], [6.051, 0.93, 21.967], [9.843, 10.366, 15.468], [5.909, 5.077, 16.524], [2.49, 2.206, 17.896], [3.782, 0.807, 18.521], [7.871, 7.178, 20.178], [2.389, 9.857, 18.402], [6.051, 9.958, 23.356], [6.044, 3.456, 21.776], [4.292, 6.034, 17.266], [7.797, 5.857, 23.793], [9.36, 11.257, 19.647], [9.444, 2.067, 18.112], [0.792, 3.41, 23.734], [9.546, 4.707, 23.368], [6.218, 8.294, 19.663], [6.05, 6.177, 21.974], [4.11, 2.107, 20.039], [7.799, 7.296, 22.264], [10.29, 9.816, 18.525], [0.786, 4.561, 18.765], [2.552, 9.955, 23.356], [0.802, 7.29, 22.261], [9.552, 3.631, 19.381], [0.922, 7.88, 16.088], [2.558, 8.702, 21.772], [7.791, 3.414, 23.736], [4.306, 8.663, 23.729], [9.55, 6.18, 21.981], [2.57, 8.268, 19.592], [4.298, 2.044, 22.256], [0.969, 6.076, 17.046], [8.084, 6.559, 15.553], [9.64, 6.891, 17.964], [5.093, 9.713, 18.803], [0.807, 8.661, 23.728], [5.873, 6.556, 18.602], [2.55, 6.175, 21.971], [9.55, 9.959, 23.361], [4.869, 0.878, 16.905], [10.658, 4.951, 15.673], [0.8, 11.102, 23.787], [7.613, 6.336, 17.377], [5.684, 9.441, 16.79], [7.208, 8.454, 17.655], [2.547, 0.927, 21.968], [0.798, 2.042, 22.261], [2.548, 4.706, 23.364], [2.788, 5.568, 16.017], [6.051, 8.705, 21.772], [0.596, 0.712, 13.517], [8.164, 4.638, 18.462], [2.525, 6.942, 18.192], [8.583, 8.421, 14.197], [6.879, 4.928, 11.771], [2.841, 7.882, 14.3], [2.637, 4.65, 11.752], [8.018, 9.789, 19.807], [0.597, 2.13, 20.156], [0.768, 2.808, 11.442], [6.01, 4.029, 19.469], [4.188, 0.96, 11.174], [7.126, 4.778, 14.31], [3.533, 2.645, 15.418], [8.366, 1.728, 15.964], [2.139, 10.37, 15.322]]}, "run_times": ["melt and quench of 2 cells with the learned potential PET-MAD, 64 runs (160 atoms): 2,636 to 7,212 s each on 4 vCPUs (AMD EPYC, Intel Xeon).", "r²SCAN relaxation, 127 runs (160 atoms): 93 to 1,221 s each on 16 vCPUs (AMD EPYC, Intel Xeon).", "HSE06 single point, 4 runs (160 atoms): 686 to 1,504 s each on 16 vCPUs (AMD EPYC, Intel Xeon)."]}